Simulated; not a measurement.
{"formula": "LiRa3IrO6", "space_group": "C2/c", "property": "band gap", "method": {"name": "HSE06, without phonons or spin–orbit coupling", "program": "The DFT code (and the DFT code for the ground state's spin–orbit coupling)", "known_error": "In our one test on a magnet of a 4d or 5d metal HSE06's gap was about 2 eV wider than the measured one, and in 44 magnetic insulators of 3d metals it missed by 0.7 eV on average."}, "notes": ["HSE06's band edges were sought on its k-mesh, at points where the ground state's bands lie at or near their edges, and where its own levels pointed to a narrower gap. So a place that symmetry doesn't fix is usually taken from those bands, and is only rough.", "Spin–orbit coupling, which is left out, may change this gap.", "An atomic sphere holds only a third to three quarters of a 4d or 5d ion's spin.", "Coordinates of k are in the reciprocal axes of the conventional cell.", "The remaining notes are on the crystal's structure and ground state.", "Nearly all the compounds of Ra from which the hull is built are copies of like elements' compounds, so a missing competing phase is likelier than usual.", "The magnetic orders were compared without spin–orbit coupling, which is strong on Ir, and can change which is lowest.", "r²SCAN can choose the wrong magnetic order, or give one to a crystal that really has none."], "caution": "Some of these results are doubtful; see the notes after them.", "values": {"band_gap_eV": 1.58, "gap_type": "indirect", "valence_top_at": "zone-boundary point k = (0.5, 0.5, −0.5)", "conduction_bottom_at": "zone-boundary point k = (0.5, 0.5, 0)", "least_direct_gap_eV": 1.64, "least_direct_gap_at": "near k = (0.24, 0.36, 0.05)", "band_gap_with_spin_orbit_eV": null, "sizes_of_the_largest_moments_within_atomic_spheres_μB": {"Ir": 0.89, "O": 0.19}}, "structure": {"cell": {"a": 10.001, "b": 10.431, "c": 7.041, "beta": 95.24}, "sites": [["Li", "4e", 0, 0.7378, 0.25], ["Ra", "4e", 0, 0.395, 0.25], ["Ra", "8f", 0.1752, 0.0701, 0.3933], ["Ir", "4c", 0.25, 0.25, 0], ["O", "8f", 0.0708, 0.1644, 0.0328], ["O", "8f", 0.139, 0.4032, 0.904], ["O", "8f", 0.2342, 0.1867, 0.7403]], "relaxed_in": "r²SCAN", "starting_structure": "a guess, made by putting other elements into another crystal's structure, with its cell estimated from like compounds, by learned potentials and a fit to DFT's volumes"}, "ground_state": {"method": "r²SCAN", "program": "The DFT code, and the DFT code for spin–orbit coupling, in r²SCAN's locally collinear form", "energy_above_hull_meV_per_atom": 0, "band_gap_eV": 0.39, "band_gap_with_spin_orbit_eV": 0.28, "magnetic_order": "antiferromagnetic", "kind_of_order_is_decided_in_this_method": false}, "notes_on_the_results": {"notes": ["HSE06 can hold up moments and open a false gap in a compound of a 4d or 5d metal that is really a metal, as many ruthenates and molybdates are.", "HSE06 with spin–orbit coupling isn't set up here for magnets. The change that the coupling makes in r²SCAN would leave a gap of 1.45 eV, but what it does to this partly filled shell there needn't hold in HSE06.", "The remaining notes are on the crystal's structure and ground state.", "The crystal's relaxation began in space group R-3c with 22 atoms in the primitive cell, and didn't keep that symmetry.", "The magnetic order is undecided, since the lowest states are too close to rank with confidence.", "The gap depends on the order: in r²SCAN and on the same k-points, another state, with a net moment of 2.0 μB per formula unit, has a gap that is 0.28 eV narrower.", "Against the structure on which the magnetic orders were first compared, the lowest one's relaxation strains the crystal by up to 1.8% and shifts atoms by up to 0.13 Å.", "By the formula's charges, its Ir has four 5d electrons, and in an octahedron spin–orbit coupling usually leaves such an ion with no moment (J = 0). So the real crystal may well have no moments on Ir, and no order of them. In our tests K₂OsBr₆ and Ba₂YIrO₆ kept their moments even with the coupling, though both are really non-magnetic (Warzanowski et al., doi:10.1103/PhysRevB.108.125120, 2023; and Hammerath et al., arXiv:1707.06027, 2017).", "The two runs' gaps are 0.28 eV with the coupling and 0.41 eV without it. The gap with the coupling is given as it stands, so its difference from the ground state's own gap includes the change of PAW data. With the coupling, single spins ended up to 70° from their starting order and axis, so its changes include that.", "With spin–orbit coupling, Ir's spin density can point many ways within each atom, and r²SCAN has no unique form for that. The run with it takes the locally collinear form, which follows the spin's direction at each point. The gap and Ir's spin can depend strongly on that choice, and on the code. The projected form, which is the DFT code's default and takes only the spin along one axis, tends to give narrower gaps, and the multicollinear form wider ones. None is known to be the most accurate."]}, "run_times": {"this_property": ["HSE06 single point with band energies (22 atoms, 12 k-points, bands at 4 k-points, spin-polarised): 68 s on 32 vCPUs (Intel Xeon)."]}}